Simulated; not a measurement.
{"formula": "Sc2Rh4GaSn", "space_group": "R-3m", "property": "plasma frequency and Fermi velocity", "method": {"name": "r²SCAN", "program": "The DFT code and BoltzTraP2 26.3.1", "known_error": "In our tests on 28 metals, its plasma frequencies missed the measured ones by 13% in the median and were mostly too high, most of all in the magnets Fe and FeSn, at 1.7 and 2.6 times the measured."}, "notes": ["BoltzTraP2 interpolated the bands from 512 irreducible k-points. The sums over the Fermi surface are at 300 K, without spin–orbit coupling. The plasma frequency is Drude's, unscreened. All electrons are taken to have one mean free path λ, which isn't calculated. Correlations that make electrons heavier are left out.", "These are the figures of the magnetic order that is given, and can change much with that order."], "caution": "The crystal's structure or ground state is in some doubt; see the notes after the results.", "structure": {"cell": {"a": 4.452, "c": 21.837}, "sites": [["Sc", "6c", 0, 0, 0.2523], ["Rh", "6c", 0, 0, 0.1226], ["Rh", "6c", 0, 0, 0.3732], ["Ga", "3a", 0, 0, 0], ["Sn", "3b", 0, 0, 0.5]], "relaxed_in": "r²SCAN", "starting_structure": "a calculated one from the Alexandria database"}, "values": {"plasma_frequency_eV": 3.82, "rms_fermi_velocity_1e5_m_per_s": 3.36, "resistivity_times_mean_free_path_1e-16_ohm_m2": 13.5, "lowest_plasma_frequency_eV": 3.8, "highest_plasma_frequency_eV": 3.88, "resistivity_times_mean_free_path_along_best_axis_1e-16_ohm_m2": 13.3, "resistivity_times_mean_free_path_along_worst_axis_1e-16_ohm_m2": 13.6, "spin_polarisation_of_current_percent": 22}, "ground_state": {"method": "r²SCAN", "program": "dft", "energy_above_hull_meV_per_atom": 26, "magnetic_order": "ferromagnetic", "kind_of_order_is_decided_in_this_method": false}, "notes_on_the_results": {"notes": ["The plasma frequency is 3.80 eV in the ab plane and 3.88 along c, with a root mean square of 3.82.", "The resistivity times λ is 13.6 × 10⁻¹⁶ Ω m² in the ab plane and 13.3 along c, with a harmonic mean of 13.5.", "The mean plasma frequency is 2.99 eV for the majority spin and 2.39 eV for the minority spin, which add in squares. In these sums the two spins have 0.57 and 0.21 states per eV and atom, with root-mean-square velocities of 3.07 and 4.08 × 10⁵ m/s. With one relaxation time, the current's spin polarisation is 22%, in favour of the majority spin.", "The remaining notes are on the crystal's structure and ground state.", "DFT often gives a metal weak moments that the real one lacks, so this one's may not be real."]}, "run_times": {"this_property": ["r²SCAN single point with band energies, 5 runs (8 atoms, 864 k-points, spin-polarised): from 16 s (bands at 88 k-points) to 35 s (bands at 320 k-points) on 16 vCPUs (AMD EPYC), summing to 1.9 min.", "BoltzTraP2, band interpolation and Boltzmann transport, 3 runs (8 atoms, 8 bands): from 6 s (88 irreducible k-points) to 9 s (512 irreducible k-points) on 4 vCPUs (AMD EPYC), summing to 23 s.", "Together these used 32 vCPU-minutes."]}}